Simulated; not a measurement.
{"formula": "SrPt4Zn8", "space_group": "I4/mmm", "property": "electric field gradients and quadrupole couplings", "method": {"name": "r²SCAN", "program": "dft", "known_error": "These runs use's own PAW data, which differ from the ground state's."}, "notes": ["The gradients are for atoms at rest. Vzz is the tensor's principal value of largest size. A coupling is the size of eQVzz/h, for the isotope's tabulated quadrupole moment Q (Stone, IAEA, INDC(NDS)-0833, 2021). A site's number counts its element's sites in the structure's order.", "Spin–orbit coupling is left out, which can move the gradients at and beside Pt. In our tests it moved some heavy elements' by next to nothing, and Bi's in Bi₂Se₃ by over half.", "We haven't compared a gradient at Pt with measurement, so the known error doesn't cover it."], "caution": "Some of these results are doubtful; see the notes after them.", "structure": {"cell": {"a": 8.779, "c": 5.483}, "sites": [["Sr", "2a", 0, 0, 0], ["Pt", "8f", 0.25, 0.25, 0.25], ["Zn", "8i", 0.3487, 0, 0], ["Zn", "8j", 0.2712, 0.5, 0]], "relaxed_in": "r²SCAN", "starting_structure": "a calculated one from the Alexandria database"}, "values": {"sites": {"Sr": {"Vzz_1e21_V_per_m2": 4.71, "asymmetry": 0.0, "isotope": "87Sr", "quadrupole_coupling_size_MHz": 34.7, "highest_NQR_line_MHz": 5.78}, "Pt": {"Vzz_1e21_V_per_m2": -20.1, "asymmetry": 0.1, "Vzz_axis": "towards a neighbouring Pt"}, "Zn1": {"Vzz_1e21_V_per_m2": -5.93, "asymmetry": 0.33, "isotope": "67Zn", "quadrupole_coupling_size_MHz": 17.5, "highest_NQR_line_MHz": 5.14}, "Zn2": {"Vzz_1e21_V_per_m2": -7.69, "asymmetry": 0.76, "isotope": "67Zn", "quadrupole_coupling_size_MHz": 22.7, "highest_NQR_line_MHz": 6.24}}}, "ground_state": {"method": "r²SCAN", "program": "dft", "energy_above_hull_meV_per_atom": 45, "magnetic_order": "none"}, "notes_on_the_results": {"notes": ["Among the atoms of Pt, Vzz lies along 4 different directions.", "By Löwdin's projections in the DFT code, Pt's d orbitals hold 9.29 electrons, and dxy + dx²−y² − (dxz + dyz)/2 − dz² is +0.10, with z along the axis of Vzz. These counts move charge from anions to cations, so they compare only between sites with like neighbours, and to about 0.03 electron. A positive imbalance makes Vzz more positive, but uneven p orbitals, which aren't counted, often outweigh it.", "The gradient at Pt is what is left of large parts that cancel.", "At Sr, Zn1 and Zn2, a coarser mesh of k-points may change the gradient by up to a quarter, or by 0.04 × 10²¹ V/m² where it is small."]}, "run_times": {"this_property": ["r²SCAN single point with electric field gradients (13 atoms, 864 k-points): 60 s on 4 vCPUs (Intel Xeon).", "r²SCAN single point with electric field gradients on a coarser k-mesh as a check (13 atoms, 384 k-points): 41 s on 4 vCPUs (Intel Xeon).", "r²SCAN single point (13 atoms, 384 k-points): 45 s on 4 vCPUs (AMD EPYC).", "Together these used 9.7 vCPU-minutes."]}}